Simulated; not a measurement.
{"material": "amorphous Be₀.₉Er₀.₁O₁.₀₅ on Ge", "family": "amorphous insulators on silicon, germanium and other cubic channels", "design": {"channel": "Ge", "host": "Be", "guest": "Er", "share": 0.1, "nitrogen": 0}, "what": "one cell of amorphous Be₀.₉Er₀.₁O₁.₀₅", "formula": "Be59Er6O68", "method": "Quenched from the melt with the learned potential PET-MAD, which also gave the vibrations, and relaxed with its cell in r²SCAN (our DFT code). The gap with vibrations is from one snapshot, so its difference from the gap at rest is noisy. A gap is at Γ. It passes over one filled level for every 20 anions, and up to as many empty ones that are spread over fewer than ten atoms. The optical permittivity is from r²SCAN in VASP.", "check_against_measurements": {"summary": "This method failed its check, against internal photoemission from one group on 12 channels and photoemission from seven groups on silicon. Between channels, a change in the insulator's conduction edge over the channel's valence edge was 0.68 eV off (root mean square), where 0.5 was allowed and predicting no change gives 0.70. A change of insulator was 0.69 eV off for electrons, against 0.64, and 0.87 for holes, against 0.92. Without silica, both were about twice as far off as predicting no change. Against internal photoemission, the conduction edges of insulators other than silica lay 0.5 eV too low on silicon, on average, and 0.5 eV too high on germanium. Barriers for holes were 0.7 eV too high on average, and Al₂O₃'s and HfO₂'s on silicon 0.9 to 2.3 eV too high. Nine of the alloy channels weren't compared, SiGe among them. The channel's gap, which the barrier for electrons subtracts, is unchecked, as are the density, the permittivity and the bonds.", "properties": {}}, "known_limit": "Where our DFT code holds a lanthanide's 4f shell in the core, it uses pslibrary's PAW files with an added f projector. That projector was set by agreement with VASP, so a repeat in VASP isn't wholly independent.", "caveats": ["The learned potential treated Er as Y. DFT has Er with its 4f shell in the core, so the edges leave out any 4f levels.", "By our own rule, a cell is partly crystallised if its cations' strongest Bragg peak is over half a perfect crystal's. Glassy ones have 0.15 to 0.4 of it, and some lie between.", "The hybrid's gaps of these glasses can miss those of real films by about 2 eV either way. Silica's is 9.9 eV against a measured 8.9 (Afanas'ev and Stesmans, 2000)."], "quench_ps": 15.0, "partly_crystallised": false, "density_g_cm3": 3.404, "optical_permittivity_zz": 2.75, "gap_ev": {"r2scan": 4.959, "hse06": 6.082, "dielectric_dependent_pbe0": 7.943, "dielectric_dependent_pbe0_with_vibrations": 7.664}, "cations": {"Be": {"anions_around": 3.593, "median_bond_angstrom": 1.604}, "Er": {"anions_around": 7.0, "median_bond_angstrom": 2.302}}, "largest_force_left_ev_angstrom": 0.025, "structure_from_learned_potential": {"lattice_angstrom": [[10.89, 0.0, 0.0], [0.0, 10.89, 0.0], [0.0, 0.0, 10.89]], "sites_fractional": [["Er", 0.899, 0.0596, 0.0501], ["O", 0.6141, 0.3679, 0.8394], ["O", 0.5725, 0.3003, 0.4573], ["Be", 0.0771, 0.4285, 0.6274], ["Be", 0.009, 0.2717, 0.0411], ["Be", 0.4347, 0.8777, 0.7633], ["O", 0.5946, 0.3073, 0.0729], ["O", 0.4434, 0.3456, 0.6564], ["Be", 0.199, 0.2759, 0.036], ["O", 0.8105, 0.9185, 0.3544], ["Be", 0.4006, 0.9051, 0.0046], ["Be", 0.7248, 0.0153, 0.2828], ["O", 0.2336, 0.5955, 0.9108], ["Be", 0.4754, 0.2996, 0.1481], ["Be", 0.5097, 0.2625, 0.763], ["O", 0.9745, 0.0405, 0.4738], ["Be", 0.2536, 0.1028, 0.4404], ["Be", 0.0403, 0.4652, 0.2296], ["O", 0.0475, 0.8362, 0.399], ["Be", 0.8545, 0.3028, 0.2236], ["Be", 0.8924, 0.3839, 0.4345], ["Be", 0.1189, 0.0971, 0.2062], ["O", 0.1995, 0.9708, 0.4939], ["Be", 0.4924, 0.2432, 0.5633], ["O", 0.7603, 0.9792, 0.6109], ["O", 0.9847, 0.2162, 0.8881], ["Be", 0.3231, 0.5314, 0.9977], ["O", 0.7363, 0.1589, 0.9003], ["O", 0.9749, 0.1298, 0.6688], ["O", 0.7256, 0.286, 0.2749], ["O", 0.4743, 0.7205, 0.3072], ["O", 0.7527, 0.8915, 0.9578], ["O", 0.1166, 0.7701, 0.8262], ["O", 0.0231, 0.9741, 0.8719], ["O", 0.3703, 0.754, 0.7917], ["Be", 0.9007, 0.0107, 0.6011], ["O", 0.5551, 0.6094, 0.5182], ["Be", 0.3676, 0.2984, 0.9495], ["Be", 0.8439, 0.2384, 0.8513], ["Be", 0.0559, 0.9196, 0.5167], ["Be", 0.6508, 0.7779, 0.605], ["O", 0.8877, 0.7578, 0.8043], ["Be", 0.6926, 0.2184, 0.397], ["Be", 0.2281, 0.3332, 0.4788], ["O", 0.0808, 0.4426, 0.7728], ["O", 0.0912, 0.3857, 0.0101], ["O", 0.7255, 0.5132, 0.1677], ["O", 0.2626, 0.855, 0.9788], ["O", 0.7643, 0.4957, 0.4272], ["Be", 0.313, 0.2384, 0.2547], ["O", 0.8081, 0.6506, 0.004], ["Be", 0.7708, 0.7975, 0.2886], ["Er", 0.0517, 0.7068, 0.2482], ["O", 0.9485, 0.3811, 0.3], ["Be", 0.0152, 0.1019, 0.8048], ["Be", 0.3074, 0.891, 0.548], ["O", 0.7298, 0.0288, 0.1465], ["O", 0.6472, 0.0725, 0.3908], ["Be", 0.6473, 0.3759, 0.1894], ["O", 0.9713, 0.3801, 0.5549], ["O", 0.1509, 0.5377, 0.2844], ["Be", 0.2078, 0.8261, 0.1055], ["O", 0.673, 0.4565, 0.6233], ["O", 0.2064, 0.4402, 0.5688], ["Be", 0.7678, 0.5539, 0.3012], ["O", 0.8437, 0.6756, 0.2737], ["O", 0.4788, 0.8094, 0.0753], ["O", 0.4585, 0.1842, 0.26], ["Be", 0.9552, 0.963, 0.3501], ["Be", 0.4743, 0.3141, 0.3503], ["O", 0.3222, 0.3395, 0.367], ["O", 0.8847, 0.2534, 0.0985], ["Be", 0.7021, 0.9521, 0.4768], ["Be", 0.0069, 0.8501, 0.7793], ["O", 0.4017, 0.4351, 0.9291], ["Be", 0.0993, 0.3328, 0.8701], ["O", 0.9813, 0.554, 0.1279], ["Be", 0.445, 0.0609, 0.6079], ["O", 0.2369, 0.2774, 0.8809], ["Be", 0.871, 0.7684, 0.6621], ["Er", 0.0351, 0.5922, 0.9291], ["Be", 0.3824, 0.0545, 0.2056], ["Be", 0.6952, 0.9046, 0.0887], ["Be", 0.3704, 0.8244, 0.3243], ["O", 0.4087, 0.1187, 0.4832], ["O", 0.2377, 0.8236, 0.2447], ["O", 0.4718, 0.2076, 0.897], ["O", 0.7718, 0.6981, 0.5949], ["Be", 0.5278, 0.8224, 0.2103], ["O", 0.4474, 0.9503, 0.2896], ["O", 0.4735, 0.9636, 0.8749], ["O", 0.4915, 0.5575, 0.7498], ["O", 0.1687, 0.2054, 0.4998], ["Be", 0.8807, 0.2864, 0.6157], ["Be", 0.0504, 0.1441, 0.5414], ["O", 0.5086, 0.4102, 0.2489], ["Be", 0.4984, 0.0732, 0.3647], ["Be", 0.1927, 0.8576, 0.3885], ["Er", 0.3532, 0.5426, 0.2965], ["O", 0.9777, 0.8746, 0.6353], ["Be", 0.1155, 0.8672, 0.9385], ["Be", 0.8497, 0.6005, 0.1341], ["O", 0.6694, 0.8126, 0.1951], ["Be", 0.5346, 0.7259, 0.4381], ["O", 0.6103, 0.8383, 0.4813], ["O", 0.3271, 0.2944, 0.1077], ["O", 0.542, 0.1445, 0.6731], ["O", 0.3884, 0.9434, 0.6472], ["O", 0.3094, 0.7876, 0.4535], ["O", 0.0033, 0.0165, 0.2259], ["O", 0.7945, 0.2721, 0.4954], ["O", 0.1103, 0.1739, 0.0886], ["O", 0.3864, 0.0389, 0.0665], ["Be", 0.6924, 0.3812, 0.4975], ["Be", 0.7107, 0.5792, 0.5403], ["Be", 0.4373, 0.0811, 0.945], ["O", 0.5689, 0.5965, 0.9751], ["Be", 0.4932, 0.6959, 0.7651], ["Be", 0.6223, 0.259, 0.9455], ["O", 0.8258, 0.3187, 0.7416], ["Be", 0.529, 0.4875, 0.881], ["Er", 0.2949, 0.4573, 0.7501], ["Er", 0.6629, 0.9981, 0.7912], ["O", 0.0709, 0.7931, 0.0649], ["O", 0.5827, 0.8038, 0.7289], ["O", 0.3645, 0.5985, 0.1099], ["Be", 0.6866, 0.5844, 0.0438], ["Be", 0.5365, 0.5062, 0.6255], ["O", 0.2446, 0.1092, 0.2813], ["Be", 0.4735, 0.671, 0.0541], ["Be", 0.254, 0.7388, 0.8687], ["Be", 0.8067, 0.7665, 0.9196], ["Be", 0.7093, 0.3887, 0.7396]]}, "structure_after_r2scan": {"lattice_angstrom": [[10.996, -0.208, -0.061], [-0.208, 10.693, 0.067], [-0.061, 0.067, 10.888]], "sites_fractional": [["Er", 0.8755, 0.0587, 0.0549], ["O", 0.6187, 0.3741, 0.8371], ["O", 0.5757, 0.3027, 0.4537], ["Be", 0.0868, 0.4011, 0.6285], ["Be", 0.0099, 0.2692, 0.0406], ["Be", 0.4368, 0.881, 0.765], ["O", 0.5987, 0.3073, 0.0714], ["O", 0.4444, 0.3494, 0.6511], ["Be", 0.2013, 0.2843, 0.0359], ["O", 0.8057, 0.9258, 0.3536], ["Be", 0.4061, 0.9087, 0.0035], ["Be", 0.7161, 0.0176, 0.2784], ["O", 0.2333, 0.5903, 0.909], ["Be", 0.4799, 0.303, 0.1448], ["Be", 0.5126, 0.2683, 0.7604], ["O", 0.973, 0.0556, 0.4852], ["Be", 0.2602, 0.1011, 0.4381], ["Be", 0.0466, 0.4581, 0.2434], ["O", 0.0417, 0.8466, 0.3982], ["Be", 0.8584, 0.3002, 0.227], ["Be", 0.9106, 0.3362, 0.4441], ["Be", 0.1169, 0.0975, 0.2039], ["O", 0.1967, 0.9745, 0.4999], ["Be", 0.4964, 0.2466, 0.5607], ["O", 0.7472, 0.9556, 0.6055], ["O", 0.983, 0.2127, 0.8929], ["Be", 0.3323, 0.5382, 0.9913], ["O", 0.7342, 0.1631, 0.9026], ["O", 0.9037, 0.1124, 0.7057], ["O", 0.73, 0.2856, 0.2756], ["O", 0.4601, 0.7206, 0.309], ["O", 0.7461, 0.8863, 0.9579], ["O", 0.1154, 0.7669, 0.8283], ["O", 0.0206, 0.9651, 0.883], ["O", 0.3724, 0.7522, 0.7941], ["Be", 0.8878, 0.0036, 0.6078], ["O", 0.5352, 0.5953, 0.5101], ["Be", 0.3692, 0.3034, 0.9457], ["Be", 0.8463, 0.2324, 0.8406], ["Be", 0.0536, 0.9309, 0.5204], ["Be", 0.6617, 0.8105, 0.6049], ["O", 0.8824, 0.7573, 0.8019], ["Be", 0.6888, 0.2213, 0.3978], ["Be", 0.2436, 0.3386, 0.4744], ["O", 0.0837, 0.4346, 0.7658], ["O", 0.0898, 0.3905, 0.0048], ["O", 0.7321, 0.5132, 0.1666], ["O", 0.2693, 0.8486, 0.982], ["O", 0.747, 0.5121, 0.4238], ["Be", 0.3165, 0.2394, 0.2519], ["O", 0.8236, 0.6467, 0.004], ["Be", 0.776, 0.799, 0.2871], ["Er", 0.0566, 0.7033, 0.256], ["O", 0.9602, 0.3618, 0.3151], ["Be", 0.9928, 0.0899, 0.8181], ["Be", 0.3009, 0.8933, 0.5554], ["O", 0.7078, 0.0213, 0.142], ["O", 0.6439, 0.0736, 0.3886], ["Be", 0.6538, 0.3769, 0.1881], ["O", 0.9953, 0.3058, 0.5611], ["O", 0.1602, 0.5358, 0.2886], ["Be", 0.2132, 0.8159, 0.107], ["O", 0.6698, 0.4594, 0.622], ["O", 0.2088, 0.4361, 0.5684], ["Be", 0.7639, 0.5648, 0.2997], ["O", 0.8538, 0.6825, 0.2694], ["O", 0.5044, 0.8262, 0.0715], ["O", 0.459, 0.1869, 0.2575], ["Be", 0.951, 0.9689, 0.3522], ["Be", 0.4804, 0.3198, 0.3463], ["O", 0.3334, 0.3448, 0.3634], ["O", 0.8874, 0.2529, 0.1026], ["Be", 0.6935, 0.9495, 0.4661], ["Be", 0.0046, 0.8451, 0.782], ["O", 0.4084, 0.4424, 0.9255], ["Be", 0.0994, 0.3312, 0.8686], ["O", 0.9844, 0.5427, 0.1421], ["Be", 0.4479, 0.0623, 0.6088], ["O", 0.2373, 0.2849, 0.8818], ["Be", 0.8647, 0.7678, 0.6614], ["Er", 0.0398, 0.5848, 0.9416], ["Be", 0.3824, 0.0547, 0.2014], ["Be", 0.6642, 0.888, 0.0832], ["Be", 0.3627, 0.8251, 0.3288], ["O", 0.4124, 0.1172, 0.4815], ["O", 0.2339, 0.8251, 0.2474], ["O", 0.4672, 0.2148, 0.8908], ["O", 0.7605, 0.7054, 0.5923], ["Be", 0.5267, 0.824, 0.2214], ["O", 0.4466, 0.9502, 0.287], ["O", 0.4794, 0.969, 0.8755], ["O", 0.4928, 0.5596, 0.7454], ["O", 0.1837, 0.2075, 0.4869], ["Be", 0.8713, 0.2537, 0.6327], ["Be", 0.0526, 0.1797, 0.5101], ["O", 0.5174, 0.4157, 0.243], ["Be", 0.4971, 0.0745, 0.363], ["Be", 0.1879, 0.8635, 0.3946], ["Er", 0.3619, 0.5403, 0.2817], ["O", 0.975, 0.8778, 0.6364], ["Be", 0.1157, 0.8607, 0.9421], ["Be", 0.8588, 0.5977, 0.1372], ["O", 0.6657, 0.7981, 0.2059], ["Be", 0.5231, 0.7194, 0.4412], ["O", 0.5986, 0.8367, 0.4761], ["O", 0.3305, 0.3034, 0.1073], ["O", 0.5479, 0.1492, 0.6718], ["O", 0.3811, 0.9489, 0.6543], ["O", 0.302, 0.7929, 0.4582], ["O", 0.9934, 0.0236, 0.2252], ["O", 0.7912, 0.2739, 0.5015], ["O", 0.1139, 0.1818, 0.0917], ["O", 0.3867, 0.0428, 0.0626], ["Be", 0.6955, 0.3917, 0.4955], ["Be", 0.6924, 0.588, 0.5362], ["Be", 0.4383, 0.0864, 0.9411], ["O", 0.5828, 0.6051, 0.9712], ["Be", 0.4924, 0.6996, 0.7551], ["Be", 0.6285, 0.2645, 0.944], ["O", 0.832, 0.3336, 0.743], ["Be", 0.5354, 0.495, 0.8757], ["Er", 0.295, 0.4602, 0.7512], ["Er", 0.6653, 0.9994, 0.7927], ["O", 0.0784, 0.7749, 0.0673], ["O", 0.5791, 0.815, 0.7252], ["O", 0.3777, 0.612, 0.0995], ["Be", 0.6981, 0.583, 0.0408], ["Be", 0.528, 0.495, 0.6229], ["O", 0.2461, 0.1057, 0.2776], ["Be", 0.4922, 0.6819, 0.0468], ["Be", 0.2544, 0.7368, 0.868], ["Be", 0.8082, 0.765, 0.9193], ["Be", 0.7149, 0.399, 0.7388]]}, "run_times": ["r²SCAN and HSE06 on the channel's crystal in our DFT code (8 atoms): 44 s on 16 vCPUs (Intel Xeon).", "melt, quench and vibrations of the glass with PET-MAD, 6 runs (133 atoms): 4,150 to 4,262 s each on 4 vCPUs (AMD EPYC).", "r²SCAN relaxation of the glass in our DFT code, 6 runs (133 atoms): 213 to 544 s each on 16 vCPUs (AMD EPYC, Intel Xeon).", "levels of the glass in our DFT code, once with HSE06 and twice with dielectric-dependent PBE0, 6 runs (133 atoms): 151 to 273 s each on 16 vCPUs (AMD EPYC, Intel Xeon).", "melt and quench of the insulator on the channel with PET-MAD, 10 runs (278 atoms): 735 to 3,117 s each on 16 vCPUs (AMD EPYC, Intel Xeon).", "r²SCAN relaxation of the stack in our DFT code, 10 runs (278 atoms): 236 to 1,411 s each on 16 vCPUs (AMD EPYC, Intel Xeon)."]}